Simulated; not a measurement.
{"formula": "Mo0.5Ta1.5B", "space_group": "I4/mcm", "property": "random alloy", "of": {"alloy": "(Mo1-xTax)2B", "x": 0.75}, "method": {"name": "r²SCAN on a special quasirandom cell of 48 atoms, at 0 K and without the entropy of mixing", "program": "The DFT code, and icet 4.0 for the arrangement", "known_error": "We have no test on such alloys, and in our tests on eight alloys of two metals, the mixing energy missed the measured or fitted one by 17 meV per atom on average, and by 48 in Cu–Au."}, "notes": ["Neither end member was found to have moments, and the cell was calculated without spin.", "The formation energy is relative to bcc Mo, bcc Ta and α-rhombohedral B."], "caution": "Some of these results are doubtful; see the notes after them.", "structure": {"cell": {"a": 5.701, "c": 4.874}, "sites": [[{"Mo": 0.25, "Ta": 0.75}, "8h", 0.1687, 0.6687, 0], ["B", "4a", 0, 0, 0.25]], "relaxed_in": "r²SCAN", "starting_structure": "one between the relaxed Mo2B and Ta2B, both begun in the structure of Mo2B, which is a measured one from the Crystallography Open Database"}, "values": {"mixing_energy_meV_per_atom": -24.6, "interaction_parameter_eV_per_shared_site": -0.197, "formation_energy_eV_per_atom": -0.546, "density_g_per_cm3": 13.85, "volume_Å3_per_atom": 13.2, "volume_above_vegards_law_percent": -0.1}, "ground_state": {"method": "r²SCAN", "program": "dft", "energy_above_hull_meV_per_atom": 117}, "notes_on_the_results": {"notes": ["The cell didn't keep the structure that is given, since the atoms of one kind of site moved 0.24 Å together, so its values are those of a distorted form.", "By a learned potential, Mo2B would distort in this structure and gain 10 meV per atom. Its energy and volume leave that out, while the alloy's cell was free to distort, so the mixing energy may be too low, and the departure from Vegard's law may be the distortion's.", "By a learned potential, Ta2B would distort in this structure and gain 28 meV per atom. Its energy and volume leave that out, while the alloy's cell was free to distort, so the mixing energy may be too low, and the departure from Vegard's law may be the distortion's.", "Among measured and predicted phases the hull is of Ta5MoB4 (P4/m) and TaMo (Pm-3m), and lies 142 meV per atom below the end members in this structure, from which the mixing energy is taken.", "The mixing energy takes the end members on the cell's own k-points, and would be −24.2 meV per atom with them on their usual meshes. In our tests on small cells of metals, the k-points left errors of up to 4 meV per atom in the mixing energy.", "The structure is the supercell's average, in Mo2B's symmetry, and the atoms lie up to 0.26 Å from its sites. A learned potential took the relaxation's first steps, and DFT finished it."]}, "run_times": {"this_property": ["r²SCAN single point, 11 runs: from 4 s (6 atoms, 8×8×8 k-mesh, light settings) to 12 s (12 atoms, 256 k-points, spin-polarised, light settings) on 4 vCPUs (AMD EPYC), summing to 82 s.", "r²SCAN relaxation (6 atoms, 8×8×8 k-mesh, 5 steps): 7 s on 4 vCPUs (AMD EPYC).", "r²SCAN relaxation (6 atoms, 11×11×11 k-mesh, 4 steps): 6 s on 16 vCPUs (AMD EPYC).", "r²SCAN single point with band energies (6 atoms, 9×9×9 k-mesh, bands at 248 k-points): 8 s on 4 vCPUs (AMD EPYC).", "The learned potential PET-MAD, first guess at the structure, which DFT may not use (6 atoms): 11 s on 4 vCPUs (AMD EPYC).", "r²SCAN single point, 7 runs (6 atoms): from 5 s (360 k-points, light settings) to 26 s (1,200 k-points) on 4 vCPUs (Intel Xeon), summing to 91 s.", "r²SCAN single point (48 atoms, 150 k-points): 2.8 min on 16 vCPUs (Intel Xeon).", "r²SCAN relaxation (6 atoms, 8×8×8 k-mesh, 5 steps): 13 s on 4 vCPUs (Intel Xeon).", "r²SCAN relaxation, 2 runs: 8 s (6 atoms, 1,008 k-points, 4 steps) and 2.7 min (48 atoms, 4×4×4 k-mesh, 5 steps) on 16 vCPUs (Intel Xeon).", "r²SCAN single point with band energies (6 atoms, 8×8×8 k-mesh, bands at 248 k-points): 15 s on 4 vCPUs (Intel Xeon).", "The learned potential PET-MAD, relaxations of the shaken end members, with the choice of their supercell (48 atoms): 50 s on 4 vCPUs (AMD EPYC).", "icet and the learned potential PET-MAD, search for a special quasirandom structure, and its relaxation to start DFT from (48 atoms): 39 s on 4 vCPUs (AMD EPYC).", "Together these used 1.9 vCPU-hours.", "Its runs, timed or not, include those on its pure end members."]}}